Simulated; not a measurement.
{"step": "Ni(CH2CHCH2)(Cp)* → Ni(CH2CCH2)(Cp)* + H*", "covered_by": "H*, 8 in the cell, or 7.6 a nm²", "abbreviations": {"Cp": "cyclopentadienyl, C5H5"}, "face": "δ-Ni₂Si(100)", "about": "Part of a network of reactions for the thermal atomic layer deposition of Ni2Si on itself. The slab was cut from the crystal at rev-vdW-DF2's lattice (a = 5.016, b = 3.715, c = 7.040 Å), and is 6.9 Å thick, with its lowest 44% of atoms held and Ni outermost. In rev-vdW-DF2 it had the lowest surface energy, by only 1 to 3%, of 57 endings of 9 low-index faces that aren't polar, each in its smallest cell, at chemical potentials midway between those of the film's equilibria with its two neighbouring solids. In rev-vdW-DF2's tests of this slab with Cl, CO and an adatom, a finer k-mesh than the energies' moved an energy of adsorption by up to 0.007 eV (0.5%), a wider cell (where the site was the same) by 0.009 eV (0.7%), and more held layers by 0.07 eV (5.0%), where the percentages are of those energies' mean size. The film is taken to be this form of the crystal, though it may grow in another, or be amorphous.", "method": "Plane-wave PAW DFT in our DFT code. rev-vdW-DF2 made the structures and vibrations, from starts that learned potentials proposed, and r²SCAN+rVV10, optB88-vdW and RPBE are single points on those structures. optB88-vdW is close kin to rev-vdW-DF2, so their agreement shows little. RPBE has no dispersion, so it binds large fragments too weakly, to the slab and to each other. A star marks what is adsorbed. Energies are electronic, with no zero-point energy unless they say so. PET-MAD ran with D3 dispersion. The slab is Ni48Si24, with its lowest 32 atoms held, in a cell of 1.05 nm² by 22.5 Å, with a dipole correction. Its k-mesh is 2×2 shifted for structures and 3×3 for energies, which are extrapolated from a Gaussian smearing of 0.2 eV. Each energy had a search for lower electronic states. rev-vdW-DF2's also tested for a magnet, and the other methods have spin only where it found one. In a bond or a structure the slab's atoms are marked (s) and the layer's (l), and z is from the slab's highest atom under the layer alone. Atoms count as bonded within 1.22 times the sum of their covalent radii plus 0.1 Å, and hollows of different stacking aren't told apart. Wavenumbers are with the slab held still, so by the reduced mass the stretch of a bond to one of its atoms is too low, by up to about half where that atom is much the lighter. The layer is held still too, so the stretch of a heavy atom's bond to one of its light atoms can be several times too low. The layer's copies are spectators, and whatever the equation names is added to them. Every structure has that same count, which stay whole on the slab but are arranged anew, and its energy is taken against the layer alone, as its own search arranged it, which needn't be the lowest way. What is added can squeeze the spectators into the rest of a small cell, which can cost more than on a wide face at this coverage. Only a metal atom that is added, bare or in a complex, may bond to spectators, and not if one of its ligands is their like. Any other bond to one counts as another species, and so as another step. Whether such a layer would form, or last at a process's temperature, isn't tested here. Each reactant and product is at its lowest found, in a cell of its own with the whole layer. But Ni(CH2CHCH2)(Cp)* was sought by landing the free molecule, so a lower form may lie behind a barrier. A path may pass through such a form, and the values still count from the given one.", "the_layer_alone_in_rev-vdW-DF2": {"copies_by_their_bonds": {"H to 2 Ni": 4, "H to 1 Ni and 1 Si": 4}}, "search": "The learned potential PET-MAD began 18 scans and 40 guesses with the bonds half made, tried tops in 128 further arrangements of the spectators, and refined the lowest. DFT tried 1 of its lowest paths, and a lower one may exist. Moves between sites, of the spectators too, are taken to be faster than the step.", "known_errors": ["Against 15 barriers of small molecules on Ru, Rh, Ir and NiAl, derived from measurements (three are those of functionals that match molecular beams, one of them RPBE), the mean absolute error was 0.41 eV (46% of the mean size) in rev-vdW-DF2, 0.50 (55%) in r²SCAN+rVV10, 0.35 (39%) in optB88-vdW and 0.16 (18%) in RPBE. On average rev-vdW-DF2 put the 7 from the gas 0.56 eV (77%) too low, the 5 splittings on the surface 0.29 eV (31%) too low and the 3 recombinations 0.28 eV (22%) too high. In rev-vdW-DF2, 29 differences between them of over 0.2 eV (0.87 on average) were 58% off, and 86% had the right sign. So rev-vdW-DF2 missed our pass mark (0.2 eV and 25%, with differences under 50% off and 85% right in sign). RPBE met it. Trends between faces are barely tested. No measured case had a halogen, a precursor or a large ligand, or was on Mo or a silicide.", "In all 26 whole reactions that were checked against tabulated enthalpies (of metal halides, carbonyls and RuO₄), all four methods put the way from the gaseous precursor to the film too far uphill, by a mean 1.6 to 1.9 eV a molecule (47% to 57% of the mean size). Their spread doesn't show this error, and how it's shared among the steps is unknown.", "That check is of clean faces. Among spectators only two values were checked, water's binding among O on Ru and CO's barrier to burning among O on Rh (with 0.44 of a layer, against the measured 0.5), and the mean absolute error was 0.18 eV (20% of the mean size) in rev-vdW-DF2, 0.33 (37%) in r²SCAN+rVV10, 0.18 (21%) in optB88-vdW and 0.27 (30%) in RPBE. These are too few for a pass.", "A lower arrangement may exist. A fragment that is no step's reactant has seldom had such a start.", "Of 161 random states and tops on covered faces, a search twice as long from another seed found one lower by over 0.1 eV for 29 (18%), by 1.12 eV at most, and only a higher one for 25. It found one for 1 of the 2 that had none.", "In 14 random cases with no spin in the narrower cells, VASP's r²SCAN+rVV10 gave the saddles' heights over their two ends within 0.008 eV of this program's on average (1.0% of their mean size), and 0.04 eV at worst."], "outcome": "On the lowest proposed path DFT couldn't converge this step's saddle, so the barrier is only an estimate, which may be too high or too low. The top is no stationary point: DFT relaxed it with its reacting coordinates held where PET-MAD's path was highest, and with springs on any other bond within the adsorbate that was about to part. ", "top_above_the_reactants_eV": {"clean": {"rev-vdW-DF2": 1.51, "r²SCAN+rVV10": 1.52, "optB88-vdW": 1.65, "RPBE": 1.68}}, "top_above_the_free_molecule_eV": {"clean": {"rev-vdW-DF2": -1.75, "r²SCAN+rVV10": -2.04, "optB88-vdW": -1.45, "RPBE": 0.39}}, "entrance": "PET-MAD pressed the molecule through the layer onto the slab and lifted it off in several ways, and DFT relaxed only the highest point of the lowest one or two, with the height of its centre held and springs that keep its bonds from stretching far, which can raise it. A point whose layer then moved by over 0.8 Å is passed over, so the easiest way in may be lower. It lay 3.0 Å from the slab, and at -0.41 eV against the free molecule in rev-vdW-DF2. So no clear barrier over the gas was seen, but the potential may hide one further in.", "in_rev-vdW-DF2": {"apart": {"Ni(CH2CHCH2)(Cp)*": "Ni to 4 Ni and 2 Si; C to 2 Ni; C to 1 Ni (×5)", "H*": "H to 1 Ni and 1 Si"}, "at_the_top": {"bonds_to_the_slab_Å": {"Ni1–Si(s)": [2.33, 2.34], "Ni1–Ni(s)": [2.58, 2.68, 2.68, 2.75], "C2–Ni(s)": [2.09], "C5–Ni(s)": [1.92, 2.03], "H6–Ni(s)": [1.48], "C10–Ni(s)": [2.19], "C12–Ni(s)": [2.12], "C16–Ni(s)": [2.21], "C18–Ni(s)": [2.16]}, "own_bonds_Å": {"C2–C5": 1.39, "Ni1–C7": 2.04, "C5–C7": 1.46, "C10–C12": 1.41, "Ni1–C14": 2.04, "C12–C14": 1.48, "C14–C16": 1.48, "C10–C18": 1.48, "C16–C18": 1.41}, "bader_charge_e": -0.58, "bader_charges_e": {"Ni1": 0.17, "C2": -0.12, "C5": -0.23, "C7": -0.15, "C10": -0.12, "C12": -0.11, "C14": -0.12, "C16": -0.11, "C18": -0.12}, "work_function_eV": {"the_layer_alone": 5.42, "with_it": 4.22}, "wavenumbers_cm-1": "305i 91 109 129 129 165 178 197 231 237 254 315 323 336 349 394 415 528 568 582 616 688 719 742 771 773 789 862 866 876 906 924 932 971 988 1034 1053 1055 1109 1228 1255 1304 1330 1355 1366 1398 1454 1922 2939 2985 3014 3039 3068 3087 3092 3104 3112", "to_the_nearest_spectators_Å": ["H9–H(l) 2.11", "H11–H(l) 2.56", "C12–H(l) 2.56"], "structure_Å": "Ni1 0.00 0.00 0.65; C2 -0.67 -3.96 2.13; H3 -1.14 -3.97 3.12; H4 -0.07 -4.84 1.87; C5 -0.53 -2.75 1.47; H6 1.32 -2.66 0.69; C7 -0.70 -1.39 1.97; H8 -0.18 -1.27 2.94; H9 -1.74 -1.04 2.02; C10 1.89 3.12 1.95; H11 2.15 4.15 2.16; C12 0.61 2.54 2.12; H13 -0.25 3.06 2.54; C14 0.74 1.08 2.22; H15 0.20 0.63 3.06; C16 2.19 0.81 2.17; H17 2.64 -0.11 2.56; C18 2.89 2.02 1.98; H19 3.94 2.19 2.22; Ni(s) -0.46 -0.54 -1.84; Ni(s) 1.20 1.33 -1.35; Si(s) -0.97 1.71 -0.63; Si(s) 1.74 -0.81 -0.68; Ni(s) -2.54 0.04 -0.41; Ni(s) 0.22 -2.50 -0.28; Ni(s) -1.92 -3.84 0.45; Ni(s) 0.65 3.35 0.16; Ni(s) 3.19 0.83 0.20; H(l) -3.44 -0.56 0.87; H(l) 3.14 5.90 0.58; H(l) -0.99 3.48 0.35"}}, "notes": ["Ni(CH2CHCH2)(Cp)* is bound differently on the clean face (Ni to 3 Ni and 2 Si; C to 2 Ni; C to 1 Ni (×5)), so the two faces' values are of unlike states.", "In RPBE the reactant lies above the free molecule at this structure, so barriers and rates from that state mean little there."], "doubts": ["Some of these results are doubtful; see the notes after them."], "notes_on_the_results": {"doubts": ["Ni(CH2CHCH2)(Cp)* has a ring that lies on the surface, and holds its Ni by only one carbon, so it's well on the way to splitting.", "Ni(CH2CHCH2)(Cp)* on the clean face has a ring that lies on the slab, and holds its Ni by only one carbon, so it's well on the way to splitting.", "The top, with the layer, moves an atom of the slab by about 0.82 Å, so it doesn't simply lie on the face as that was cut."]}, "run_times": ["a search for a fragment's layers with the learned potential PET-MAD (97 atoms): 1,831 s on 16 vCPUs (AMD EPYC).", "anneals by molecular dynamics, and relaxations with a learned potential, and not DFT (80 atoms): 147 s on one shared H100.", "relaxations with a learned potential, and not DFT (80 atoms): 1 s on one shared H100.", "rev-vdW-DF2 relaxation of a slab in our DFT code, 5 runs (80 atoms): 53 to 129 s each on 16 vCPUs (AMD EPYC, Intel Xeon).", "rev-vdW-DF2 single point on a slab in our DFT code, with a search for lower electronic states, 3 runs (80 to 99 atoms): 20 to 509 s each on 16 vCPUs (AMD EPYC, Intel Xeon).", "a search for a fragment's poses with the learned potential PET-MAD (91 atoms): 1,487 s on 16 vCPUs (AMD EPYC).", "a search for a step's saddles with the learned potential PET-MAD, 2 runs (91 to 99 atoms): 1,680 to 2,117 s each on 16 vCPUs (AMD EPYC, Intel Xeon).", "a search for a fragment's poses among spectators with the learned potential PET-MAD (99 atoms): 1,160 s on 16 vCPUs (AMD EPYC).", "rev-vdW-DF2 search for a saddle and its ends in our DFT code, with the learned potential PET-MAD choosing the steps (99 atoms): 3,175 s on 16 vCPUs (AMD EPYC).", "r²SCAN+rVV10 single point on a slab in our DFT code, with a search for lower electronic states, 2 runs (80 to 99 atoms): 158 to 272 s each on 16 vCPUs (AMD EPYC, Intel Xeon).", "optB88-vdW single point on a slab in our DFT code, with a search for lower electronic states, 2 runs (80 to 99 atoms): 33 to 75 s each on 16 vCPUs (AMD EPYC, Intel Xeon).", "RPBE single point on a slab in our DFT code, with a search for lower electronic states, 2 runs (80 to 99 atoms): 46 to 73 s each on 16 vCPUs (AMD EPYC, Intel Xeon).", "rev-vdW-DF2 force constants of an adsorbate by finite differences in our DFT code, 4 runs (99 atoms): 551 to 810 s each on 16 vCPUs (Intel Xeon)."]}